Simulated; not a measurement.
{"formula": "Na2Cm(CO3)(PO4)", "space_group": "P2_1/m", "property": "relaxed structure and formation energy", "method": {"name": "r²SCAN", "program": "dft", "known_error": "On compounds of Pa to Cm in our tests, with or without rVV10, it missed over 50 measured formation enthalpies by 0.07 to 0.08 eV per atom and 147 volumes by 2.2% on average."}, "notes": ["DFT took every step of the relaxation. No distortion of lower symmetry was looked for, except any that an order of spins or orbitals brings, so the crystal may be unstable against one.", "The values with spin–orbit coupling rest on a further run, with no atom moved and the spins started along c. All the others leave it out. With Pa to Cm we haven't tested the coupling's effect on the formation energy against measurement, and it can differ much between functionals and between programs.", "The hull is built from a list of measured and predicted phases of these elements, in the same method. Most of those were relaxed by a learned potential and then loosely by DFT, which in a few left the potential's cell as it was.", "In our tests the cohesive energies of Th to Cm missed by up to 1 eV per atom.", "The density takes Cm's mass number as 247.", "A label such as O1 counts that element's sites, in the structure's order.", "Our list of phases has no other structure of this formula, so none was compared.", "Nearly all the compounds of Cm from which the hull is built are copies of like elements' compounds, so a missing competing phase is likelier than usual.", "Curium has no stable isotope, so this crystal is radioactive.", "The gap in r²SCAN is typically 20 to 30% too narrow, by our tests.", "With spin–orbit coupling a gap in r²SCAN is usually too narrow, so it needn't be nearer the real one than the gap without.", "r²SCAN can choose the wrong magnetic order, or give one to a crystal that really has none."], "structure": {"cell": {"a": 5.113, "b": 7.017, "c": 9.412, "beta": 89.44}, "sites": [["Na", "4f", 0.2513, 0.0102, 0.2007], ["Cm", "2e", 0.2201, 0.25, 0.6053], ["C", "2e", 0.2404, 0.25, 0.9064], ["P", "2e", 0.7157, 0.25, 0.4044], ["O", "2e", 0.0165, 0.25, 0.8429], ["O", "2e", 0.2645, 0.25, 0.0385], ["O", "2e", 0.4239, 0.25, 0.3658], ["O", "2e", 0.4447, 0.25, 0.8204], ["O", "2e", 0.7233, 0.25, 0.5705], ["O", "4f", 0.1401, 0.5719, 0.6495]], "relaxed_in": "r²SCAN", "before_relaxation": {"source": "a guess, made by putting other elements into another crystal's structure, with its cell estimated from like compounds, by learned potentials and a fit to DFT's volumes", "space_group": "P2_1/m", "cell": {"a": 5.152, "b": 7.055, "c": 9.338, "beta": 90.86}, "sites": [["Na", "4f", 0.2286, 0.0053, 0.2057], ["Cm", "2e", 0.2359, 0.25, 0.6228], ["C", "2e", 0.269, 0.25, 0.9235], ["P", "2e", 0.7068, 0.25, 0.4129], ["O", "2e", 0.0428, 0.25, 0.8595], ["O", "2e", 0.2989, 0.25, 0.0573], ["O", "2e", 0.4088, 0.25, 0.3891], ["O", "2e", 0.4685, 0.25, 0.8366], ["O", "2e", 0.7493, 0.25, 0.5798], ["O", "4f", 0.1681, 0.5714, 0.6495]]}}, "values": {"formation_energy_eV_per_atom": -2.47, "energy_above_hull_meV_per_atom": 47, "cohesive_energy_eV_per_atom": 5.54, "band_gap_eV": 3.87, "gap_is_direct": false, "least_direct_gap_eV": 3.93, "density_g_per_cm3": 4.41, "volume_Å3_per_atom": 14.07, "magnetic_order": "antiferromagnetic", "kind_of_order_is_decided_in_this_method": true, "net_moment_μB_per_formula_unit": 0.0, "formation_energy_with_spin_orbit_eV_per_atom": -2.463, "band_gap_with_spin_orbit_eV": 3.58, "dimensions_of_bonding": 3, "is_polar": false, "nearest_neighbours_Å": {"C–O": 1.25, "P–O": 1.53, "Na–O": 2.27, "Cm–O": 2.33}, "neighbours": {"Na": "6 O (5 at 2.27 to 2.47 and 1 at 2.83 Å)", "Cm": "7 O at 2.33 to 2.59 Å", "C": "3 O (1 at 1.25, 1 at 1.30 and 1 at 1.32 Å)", "P": "4 O (2 at 1.53, 1 at 1.54 and 1 at 1.56 Å)", "O1 and O4": "1 C at 1.30 to 1.32 Å, 2 Na at 2.32 to 2.40 Å and 1 Cm at 2.34 to 2.46 Å", "O2": "1 C at 1.25 Å and 2 Na at 2.27 Å", "O3": "1 P at 1.54 Å, 2 Na at 2.46 Å and 1 Cm at 2.47 Å", "O5": "1 P at 1.56 Å, 2 Cm at 2.56 and 2.59 Å and 2 Na at 2.83 Å", "O6": "1 P at 1.53 Å, 1 Cm at 2.33 Å and 1 Na at 2.47 Å"}, "shortest_distances_of_other_pairs_Å": {"Cm–C": 2.84, "Na–Na": 3.36, "Na–Cm": 3.52}, "lowest_mixture_of_other_formulas": [{"formula": "CmPO4", "space_group": "P2_1/c", "share_of_atoms": 0.5, "formation_energy_eV_per_atom": -3.157, "structure_is_by_analogy": true}, {"formula": "Na2CO3", "space_group": "P2_1/c", "share_of_atoms": 0.5, "formation_energy_eV_per_atom": -1.877, "structure_is_by_analogy": true}], "energy_above_that_mixture_meV_per_atom": 47}, "notes_on_the_results": {"notes": ["The lowest orders that were compared lie within 1 meV per magnetic atom of each other, so in this method the crystal would order only below about 10 K, if at all, unless other pairs of spins couple more strongly.", "Through its 6 O, Na shares faces with 1 Na and 1 Cm, edges with 1 Na and 1 Cm, and corners with 1 Cm, 3 C and 3 P. Through its 7 O, Cm shares faces with 2 Na, edges with 2 Na, 1 C and 1 P, and corners with 2 Na, 2 Cm and 3 P. Through its 3 O, C shares an edge with 1 Cm, and corners with 6 Na. Through its 4 O, P shares an edge with 1 Cm, and corners with 6 Na and 3 Cm.", "The formation energy is relative to bcc Na, antiferromagnetic distorted double hcp Cm, graphite, black P (measured enthalpies usually start from red P or else from white P, which lies higher) and O₂ molecules.", "The band gap is indirect, from the zone-boundary point k = (0, 0.5, 0) to the zone-boundary point k = (0.5, 0.5, 0). The least direct gap lies at the zone-boundary point k = (0, 0.5, 0). Here k is in the reciprocal axes of the conventional cell."]}, "run_times": {"relaxation_and_ground_state": ["r²SCAN single point, 15 runs (spin-polarised): from 16 s (24 atoms, 36 k-points, light settings) to 1.7 min (24 atoms, 120 k-points) on 16 vCPUs (Intel Xeon), summing to 7.6 min.", "r²SCAN relaxation (24 atoms, 36 k-points, spin-polarised, 11 steps): 2.5 min on 16 vCPUs (Intel Xeon).", "r²SCAN single point with band energies, 3 runs (24 atoms, spin-polarised): from 23 s (24 k-points, bands at 13 k-points) to 2.3 min (120 k-points, bands at 77 k-points) on 16 vCPUs (Intel Xeon), summing to 4.1 min.", "r²SCAN+SOC single point with band energies, 2 runs (24 atoms, 24 k-points): 4.1 min (bands at 13 k-points) and 70 min (with a search for the band edges over many further k-points) on 16 vCPUs (Intel Xeon).", "Together these used 23 vCPU-hours."]}}